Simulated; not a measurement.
{"material": "amorphous W₇₉B₂₁", "nominal_atomic_percent": {"B": 21.0, "W": 79.0}, "how_its_cells_were_made": "The learned potential PET-MAD-S 1.6 cooled 6 melts of about 100 atoms (starting temperature 4500 K) at 120 K/ps, with its pressure corrected to DFT's, to 45% of their starting temperature, and then to 300 K in a few ps. VASP, in r²SCAN at one k-point, without spin, then relaxed each glass's atoms and volume at 0 K. So fast a quench leaves more disorder than a real glass has, and the composition may really crystallise or unmix.", "cells": 6, "density": {"method": "The volume that VASP's r²SCAN gave after the learned potential's quench.", "known_error": "Against 31 measured amorphous metals it was 3% high on average, and its root-mean-square error in a change was 9%.", "g_per_cm3": 17.3}, "resistivity": {"method": "Calculated by the Kubo–Greenwood formula, in r²SCAN without spin, by our plane-wave PAW DFT code, at 500 eV on a shifted 3×3×3 mesh. The formula's delta function is broadened to a half-width of 0.1 eV at 1/e of its height. The cells' conductivities are averaged over the axes and then over the cells. The structure is VASP's relaxed one, with no thermal motion, so the temperature enters only by the Fermi function. Spin–orbit coupling, localisation beyond the cell, and a real sample's impurities, voids and surfaces are left out.", "known_error": "It narrowly missed our bar on 93 measured amorphous metals with under 40% of Mn, Fe and Co. It was about 10% low on average, and the root-mean-square error of the logarithm was 26% (32% among films), against 53% for one constant. By a split made afterwards, the 71 that are based on transition metals give 21% against 28%, with 83% of clearly different pairs in the right order, where our bar is 85%. All ten that measure over 300 µΩ cm came out at 0.4 to 0.7 of that. Only one of the 93 held nitrogen, and none was a boride or phosphide of an early transition metal.", "numerical_tests": "In tests on other cells, a 4×4×4 mesh moved seven resistivities by −2 to +7%. In PBEsol, 200 atoms moved three glasses' by about 1%, and raised a better conductor's by 19%. Our own sum on VASP's matrix elements agreed within 3% in three cells, in r²SCAN and PBEsol.", "cautions": ["Some of these results are doubtful; see the notes after them."], "at_300_k_microohm_cm": 158.0, "its_standard_error_over_the_cells": 4.0, "by_cell_microohm_cm": {"1": 147.0, "2": 164.0, "3": 155.0, "4": 150.0, "5": 171.0, "6": 162.0}, "at_other_broadenings_microohm_cm": {"0.05 eV": 161.0, "0.2 eV": 157.0, "0.4 eV": 149.0}, "notes_on_the_results": {"cautions": ["In cells 1, 5 and 6, the program found no broadening at which the conductivity is level at 300 K.", "Among the checked alloys that were calculated at 100 to 200 µΩ cm, one constant did as well as this method (22%), so a small difference from another such alloy may not be real."]}}, "thermal_conductivity": {"method": "The electrons' part is from the same Kubo–Greenwood sums, in r²SCAN without spin, by our plane-wave PAW DFT code. The vibrations' part is by the harmonic theory of Allen and Feldman, in r²SCAN without spin, by our plane-wave PAW DFT code. That relaxed the atoms of cells 1 and 2 again, and found the force constants by perturbation theory, at 500 eV and Γ with the levels smeared by 0.2 eV. They were interpolated to 4×4×4 wavevectors, and the theory's delta function was given a standard deviation of 0.51 to 0.54 meV. The structure is frozen at every temperature. Anharmonicity and the long free paths of sound waves are left out.", "known_error": "It failed our check on 17 totals from laboratories, with a root-mean-square error of the logarithm of 44%, against 42% for a guess from one resistivity for all. Without one paper's three Fe–Sn films, whose values are indirect, those are 27 and 39%. By a split made afterwards, the seven non-magnetic ones, all bulk glasses of Zr or Pd, give 9 and 15%, but are too few to judge by. The electrons' part has the resistivity's error. In five non-magnetic glasses the vibrations' part was 0.4 to 0.8 of what the measured total leaves after the Wiedemann–Franz law. Only room temperature was compared.", "total_at_300_k_w_per_m_k": 5.22, "electrons_part_at_300_k_w_per_m_k": 4.64, "their_lorenz_number_v2_per_k2": 2.44e-08, "vibrations_part_at_300_k_w_per_m_k": 0.58, "total_by_temperature_w_per_m_k": {"100 K": 2.02, "150 K": 2.85, "200 K": 3.64, "250 K": 4.43, "300 K": 5.22, "400 K": 6.84, "500 K": 8.49, "600 K": 10.2}}, "thermopower": {"method": "The same Kubo–Greenwood sums, in r²SCAN without spin, by our plane-wave PAW DFT code.", "known_error": "It isn't converged in the mesh or the broadening, and halving or doubling that flipped its sign in about a third of 270 alloys. In three papers' nine glasses, eight of them based on Ca or Ga, its sign was right, and its root-mean-square error was 4 µV/K, against 6 for guessing zero. It didn't follow their changes with composition.", "at_300_k_microvolt_per_k": -2.4, "its_standard_error_over_the_cells": 0.9, "at_other_broadenings_microvolt_per_k": {"0.05 eV": -1.1, "0.2 eV": -1.9}}, "density_of_states": {"method": "Our sums over the same levels, in r²SCAN without spin, by our plane-wave PAW DFT code, each broadened by exp(−x²/s²) with s = 0.15 eV, and counting both spins.", "known_error": "It wasn't checked against measurements. A measured Sommerfeld coefficient is larger than the bare one, by the electrons' coupling to vibrations and spins.", "at_the_fermi_level_per_ev_and_atom": 0.51, "bare_sommerfeld_coefficient_mj_per_k2_and_mole_of_atoms": 1.2, "by_depth_below_the_fermi_level_per_ev_and_atom": {"0.5 eV": 0.58, "1 eV": 0.68, "1.5 eV": 0.76, "2 eV": 0.88, "2.5 eV": 0.96, "3 eV": 1.0, "3.5 eV": 0.96, "4 eV": 0.86, "4.5 eV": 0.67, "5 eV": 0.57, "5.5 eV": 0.51, "6 eV": 0.44, "6.5 eV": 0.36, "7 eV": 0.26, "7.5 eV": 0.16, "8 eV": 0.1}}, "thermodynamics": {"method": "Our harmonic sums over the modes of cells 1 and 2, in r²SCAN without spin, by our plane-wave PAW DFT code, at constant volume and with no part for electrons or spins.", "known_error": "They weren't checked against measurements. They leave out anharmonicity, expansion, the glass transition and the configurational entropy.", "heat_capacity_j_per_g_k": {"100 K": 0.0971, "150 K": 0.12, "200 K": 0.134, "250 K": 0.143, "300 K": 0.149, "400 K": 0.156, "500 K": 0.16, "600 K": 0.163}, "vibrational_entropy_at_300_k_j_per_k_and_mole_of_atoms": 31.1, "zero_point_energy_mev_per_atom": 42.0}, "run_times": ["r²SCAN ground state and Kubo–Greenwood sums in our DFT code, 6 runs (97 to 104 atoms): 176 to 216 s each on 16 vCPUs (AMD EPYC).", "r²SCAN relaxation, perturbation theory and Allen–Feldman sums in our DFT code, 2 runs (97 to 104 atoms): 567 to 799 s each on 16 vCPUs (AMD EPYC)."]}